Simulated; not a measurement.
{"formula": "Rb2Mg(SeO4)2·6H2O", "space_group": "P2_1/c", "property": "effective masses", "method": {"name": "r²SCAN without spin–orbit coupling or phonons, as the bare bands' conductivity masses, averaged over each edge's carriers at 300 K", "program": "The DFT code and BoltzTraP2 26.3.1", "known_error": "We have no test on bands as narrow as its holes', whose masses depend strongly on the functional, and whose real carriers often hop as small polarons, while in our tests the electrons' masses of 12 semiconductors were 8% off HSE06's."}, "notes": ["A carrier's mass is the harmonic mean over directions.", "The distance to the next band is the least at one k-point, among the states within 0.1 eV of the edge.", "A density-of-states mass gives the effective density of states at 300 K, and can lie under the conductivity mass where a band isn't parabolic.", "Values are capped at 50 mₑ. A heavier mass is only rough, and the interpolation's noise can make it far too light.", "Coordinates of k are in the reciprocal axes of the conventional cell.", "The remaining notes are on the crystal's structure and ground state.", "The gap in r²SCAN is typically 20 to 30% too narrow, by our tests."], "caution": "Some of these results are doubtful; see the notes after them.", "structure": {"cell": {"a": 6.347, "b": 12.575, "c": 9.351, "beta": 104.96}, "sites": [["Rb", "4e", 0.3382, 0.1559, 0.6321], ["Mg", "2a", 0, 0, 0], ["H", "4e", -0.0057, 0.184, 0.8534], ["H", "4e", 0.0738, 0.5949, 0.7664], ["H", "4e", 0.0926, 0.1256, 0.24], ["H", "4e", 0.3152, 0.0885, 0.209], ["H", "4e", 0.3295, 0.6383, 0.5259], ["H", "4e", 0.3375, 0.5574, 0.401], ["Se", "4e", 0.2722, 0.6374, 0.0956], ["O", "4e", 0.0195, 0.109, 0.8336], ["O", "4e", 0.0407, 0.6801, 0.1258], ["O", "4e", 0.1631, 0.1079, 0.1615], ["O", "4e", 0.2258, 0.5677, 0.9423], ["O", "4e", 0.2889, 0.5655, 0.4919], ["O", "4e", 0.403, 0.5607, 0.2335], ["O", "4e", 0.4312, 0.7396, 0.0868]], "relaxed_in": "r²SCAN", "starting_structure": "a calculated one from the Materials Project"}, "values": {"electron_mass_mₑ": 0.63, "electron_masses_by_direction_mₑ": {"along a": 0.61, "normal to the ab plane": 0.64, "along b": 0.66}, "electron_density_of_states_mass_mₑ": 0.62, "effective_density_of_conduction_states_at_300_K_per_cm3": 1.2e+19, "conduction_bottom_at": "Γ", "distance_to_the_next_conduction_band_eV": 0.54, "hole_mass_mₑ": "over 50", "hole_masses_by_direction_mₑ": {"at 10° from the normal to the bc plane": "over 50", "at 10° from c": "over 50", "along b": "over 50"}, "hole_density_of_states_mass_mₑ": 33, "effective_density_of_valence_states_at_300_K_per_cm3": 4.7e+21, "valence_top_at": "zone-boundary point k = (0.5, 0, −0.5)", "distance_to_the_next_valence_band_eV": 0.0}, "ground_state": {"method": "r²SCAN", "program": "dft", "energy_above_hull_meV_per_atom": 0, "magnetic_order": "none"}, "notes_on_the_results": {"notes": ["The valence band comes within 0.02 eV of its top at Γ too.", "Holes, whose edge lies at the zone-boundary point k = (0.5, 0, −0.5): 110 mₑ at 10° from the normal to the bc plane, 180 at 10° from c and 210 along b, with a harmonic mean of 150. Their band comes within 0.02 eV of that edge at Γ, where the gap counts as direct. Their density-of-states mass, with all bands and valleys, is 32.6 mₑ. Two bands meet at the edge, to within 5 meV.", "A check of the slopes at some points suggests that the interpolation makes the holes about 8% too heavy."]}, "run_times": {"this_property": ["r²SCAN single point with band energies, 7 runs (62 atoms, 12 k-points): from 9 s (bands at 1 k-point) to 2.1 min (bands at 320 k-points) on 16 vCPUs, summing to 7.2 min.", "BoltzTraP2, band interpolation and Boltzmann transport (62 atoms, 16 bands, 354 irreducible k-points): 11 s on 4 vCPUs (AMD EPYC).", "Together these used 1.9 vCPU-hours."]}}